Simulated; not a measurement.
{"formula": "Ti3Ir", "space_group": "Pm-3n", "property": "sound speeds, the Debye temperature, and rough estimates of the thermal conductivity", "method": {"name": "Christoffel's equation for sound, starting from the crystal as relaxed in r²SCAN+D4", "program": "dft", "in_general": "The elastic constants, from strained cells in the ground state's own method, give the speeds and the Debye temperature. Cahill's model gives the conductivity of a glass, and Slack's formula a rough one for the crystal, with no scattering calculated and the anharmonicity guessed from Poisson's ratio. In our test on 51 measured crystals, with r²SCAN's elastic constants, Slack's was typically off by a factor of 2.6, either way. The ground state's own program gives the stresses. Our own scripts fit the elastic constants to them, and apply the published formulas."}, "caution": "Some of these results are doubtful; see the notes after them.", "structure": {"cell": {"a": 4.992}, "sites": [["Ti", "6c", 0.25, 0, 0.5], ["Ir", "2a", 0, 0, 0]], "relaxed_in": "r²SCAN+D4", "starting_structure": "a measured one from the Crystallography Open Database"}, "values": {"longitudinal_sound_speed_of_a_polycrystal_in_km/s": null, "shear_sound_speed_of_a_polycrystal_in_km/s": null, "Debye_mean_of_the_sound_speeds_in_km/s": null, "highest_sound_speed_in_any_direction_in_km/s": null, "lowest_sound_speed_in_any_direction_in_km/s": null, "acoustic_impedance_of_a_polycrystal_in_MRayl": null, "Debye_temperature_from_the_elastic_constants_in_K": null, "least_lattice_thermal_conductivity_at_300_K_by_Cahill's_model_in_W/(m_K)": null, "lattice_thermal_conductivity_at_300_K_by_Slack's_formula_in_W/(m_K)": null}, "notes_on_the_results": {"notes": ["Sound, from the elastic constants by the DFT code's r²SCAN+D4: not settled. A strained cell lies 0.7 meV per atom lower than it would if its stress were linear in the strain, so the stresses give no reliable elastic constants. That can happen where a strain lets an open shell's orbitals or spins settle into another state, or where the crystal is near an instability."]}, "run_times": {"this_calculation": ["r²SCAN+D4 relaxation in a fixed cell for the elastic constants, 5 runs (8 atoms, 14×14×14 k-mesh, spin-polarised): from 75 s (3 steps) to 9.9 min (4 steps) on 16 vCPUs, summing to 29 min.", "r²SCAN+D4 single point for the elastic constants (8 atoms, 14×14×14 k-mesh, spin-polarised): 69 s on 16 vCPUs (Intel Xeon).", "dftd4, D4 dispersion coefficients under strain (8 atoms): 2 s on 4 vCPUs (AMD EPYC).", "Together these used 8.0 vCPU-hours."]}}